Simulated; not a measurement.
{"formula": "CdZnSe2", "space_group": "Cm", "property": "surface energy and band edges", "of": {"face": "(1 1 -3)", "terminations": ["CdZnSe2, with CdZnSe2 at 2.08 Å beneath it as cut", "CdZnSe2, with CdZnSe2 at 2.08 Å beneath it as cut"]}, "method": {"name": "r²SCAN+rVV10 on a slab, with HSE06 for the band edges that are marked so", "program": "dft", "known_error": "In our tests on ten faces, ionisation energies were on average 0.4 eV off in HSE06 and 0.8 in r²SCAN, and up to 1.1 and 1.7 too low (MgO), and seven faces' affinities 0.3 and 0.4 eV off on average, and up to 0.9 and 1.2; the surface energy is untested."}, "notes": ["The cut breaks 4.1 Cd–Se (2.62 to 2.64 Å) and 4.1 Zn–Se (2.44 to 2.47 Å) bonds per nm², for the two new faces together.", "The slab's two sides end in the same planes, but their atoms may lie differently, so its energy and stress are their means, and any pair of numbers has one for each.", "The slab is bare and stoichiometric. A learned potential (PET-OMat) chose its cut and starting positions, from which r²SCAN+rVV10 relaxed it, with its middle held. A reconstruction may have been missed.", "The remaining notes are on the crystal's structure and ground state.", "The gap in r²SCAN+rVV10 is typically 20 to 30% too narrow, by our tests."], "values": {"mean_surface_energy_J_per_m2": 0.5, "ionisation_energy_eV": [5.94, 5.85], "electron_affinity_eV": [4.63, 4.54], "ionisation_energy_hse06_eV": [6.24, 6.14], "electron_affinity_hse06_eV": [4.39, 4.29], "mean_tensile_surface_stress_averaged_over_directions_N_per_m": 0.3, "outer_atoms_move_out_from_slab_middle_A": [{"Se": {"least": 0.13, "greatest": 0.23}, "Cd": -0.42, "Zn": -0.56}, {"Se": {"least": 0.1, "greatest": 0.27}, "Cd": -0.47, "Zn": -0.53}]}, "structure": {"cell": {"a": 13.726, "b": 4.123, "c": 7.23, "beta": 99.62}, "sites": [["Cd", "2a", 0, 0, 0], ["Cd", "2a", 0.2438, 0, 0.7335], ["Zn", "2a", 0.4926, 0, 0.484], ["Zn", "2a", 0.7485, 0, 0.2447], ["Se", "2a", 0.1949, 0, 0.0709], ["Se", "2a", 0.4381, 0, 0.7878], ["Se", "2a", 0.6731, 0, 0.5285], ["Se", "2a", 0.9295, 0, 0.3179]], "relaxed_in": "r²SCAN+rVV10", "starting_structure": "a calculated one from the Alexandria database", "slab": {"atoms": 64, "thickness_A": 16.6, "surface_cell": {"a": 7.17, "b": 13.75, "gamma": 79.7}}}, "ground_state": {"method": "r²SCAN+rVV10", "program": "dft", "energy_above_hull_meV_per_atom": 10, "magnetic_order": "none"}, "notes_on_the_results": {"notes": ["The remaining notes are on the crystal's structure and ground state.", "Another structure of this formula, one built by analogy in space group I-42d, lies 5 meV per atom below the crystal."]}, "run_times": {"this_property": ["The learned potential PET-OMat, first guess at the structure, which DFT may not use (8 atoms): 10 s on 4 vCPUs (AMD EPYC).", "The learned potential PET-OMat, screening and relaxations of candidate slabs, 3 runs (at most 128 atoms): from 37 s (1 face) to 3.1 min (15 faces) on 16 vCPUs (AMD EPYC), summing to 4.3 min.", "r²SCAN+rVV10 relaxation in a fixed cell, 6 runs (cell with vacuum): from 36 s (40 atoms, 4 k-points, 4 steps) to 2.2 min (64 atoms, 6 k-points, 4 steps) on 16 vCPUs (AMD EPYC), summing to 8.0 min.", "r²SCAN+rVV10 single point, 10 runs (cell with vacuum): from 14 s (40 atoms, 2 k-points) to 1.9 min (64 atoms, 6 k-points) on 16 vCPUs (AMD EPYC), summing to 8.3 min.", "r²SCAN+rVV10 single point, 4 runs: from 16 s (8 atoms, 72 k-points) to 45 s (40 atoms, 2 k-points, cell with vacuum) on 4 vCPUs (AMD EPYC), summing to 98 s.", "r²SCAN+rVV10 single point with band energies, 3 runs (64 atoms, cell with vacuum): from 2.2 min (5 k-points, bands at 15 k-points) to 3.6 min (6 k-points, bands at 17 k-points) on 16 vCPUs (AMD EPYC), summing to 8.9 min.", "r²SCAN+rVV10 single point with band energies, 2 runs (8 atoms, bands at 1 k-point): 11 s (36 k-points) and 15 s (80 k-points) on 4 vCPUs (AMD EPYC).", "HSE06 single point (8 atoms, 80 k-points): 26 s on 16 vCPUs (AMD EPYC).", "HSE06 single point, 3 runs (40 atoms, cell with vacuum): from 9.7 min (2 k-points) to 27 min (3 k-points) on 16 vCPUs (AMD EPYC), summing to 48 min.", "Together these used 21 vCPU-hours.", "These runs were for 3 cuts of its faces together."]}}